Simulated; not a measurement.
{"formula": "ZnZrN2", "space_group": "P3m1", "property": "point defect", "of": {"defect": "O on N's site", "site": ["N", "1a", 0, 0, 0.6332]}, "method": {"name": "HSE06 supercell at one k-point, with the atoms held where r²SCAN left them after a search in PBEsol, and corrected for its size", "program": "VASP 6.6.1, with our DFT code for the band gap and the permittivities, and pydefect 0.10.1 for the correction", "known_error": "Twenty donors' levels were 0.13 eV from measured ones on average, but the eight deeper than 0.1 eV were 0.3 off and the worst 1.2."}, "notes": ["Charges from +1 to −1 were calculated, in a supercell of 72 atoms whose images lie 9.8 Å apart. There, at one mean-value k-point, away from Γ, VASP relaxed eleven defect structures with PBEsol, and then, with r²SCAN, the best at each charge that the defect held. A relaxation stops, often at its first step in the second functional, once it is predicted to gain under 4 meV more in the first or 8 meV in the second, and that gain is counted. One that runs out of steps may have up to 50 meV left. The size correction (after Kumagai and Oba) uses a static permittivity of 14 to 48 by axis. Of two sites it is on the one that is lowest at a charge of +1, by 0.31 eV in PBEsol. Its other charges were started only there, and on another site its levels may differ.", "Only the nearest neighbours are listed, so longer bonds may be left out.", "The remaining notes are on the crystal's structure and ground state.", "The gap in r²SCAN is typically 20 to 30% too narrow, by our tests."], "caution": "Some of these results are doubtful; see the notes after them.", "values": {"host_band_gap_eV": 3.21, "stable_charges": [1, 0], "transition_levels": [{"charges": "+1/0", "above_valence_band_eV": null, "below_conduction_band_eV": null}]}, "structure": {"cell": {"a": 3.279, "c": 5.274}, "sites": [["Zn", "1a", 0, 0, 0], ["Zr", "1b", "1/3", "2/3", 0.4479], ["N", "1a", 0, 0, 0.6332], ["N", "1c", "2/3", "1/3", 0.1898]], "relaxed_in": "r²SCAN", "starting_structure": "a calculated one from the Materials Project"}, "ground_state": {"method": "r²SCAN", "program": "our DFT code", "energy_above_hull_meV_per_atom": 0, "magnetic_order": "none"}, "notes_on_the_results": {"notes": ["VASP then ran HSE06 on two of the defect's structures and on the perfect cell, with the atoms held. Those are the states that were stable in r²SCAN or might become so, and the hybrid hasn't tested any other charge. The valence-band top is the perfect cell's highest level, moved by r²SCAN's step from its k-point to the true top, and the gap of 3.2 eV is HSE06's by our DFT code.", "A carrier is widely spread in the hybrid. In so small a cell its exchange with itself and the size correction then make its level too deep, so that isn't settled.", "As the Fermi level rises through the gap, the defect's charge goes from +1 to 0. (+1/0) isn't settled, and came out 3.01 eV above the valence-band top and 0.20 eV below the conduction-band bottom. No negative state was found to be stable in the gap.", "Counting from the valence-band top, the study from r²SCAN's energies, in the same gap, has (+1/0) not settled.", "At a charge of +1, it has 1 Zn at 1.99 Å and 3 Zr at 2.19 to 2.22 Å, where N had 1 Zn at 1.93 Å and 3 Zr at 2.13 Å. At a charge of 0, with one unpaired electron and 66% of the atoms' spin on six Zr, it has 1 Zn at 1.96 Å and 3 Zr at 2.19 to 2.25 Å, where N had 1 Zn at 1.93 Å and 3 Zr at 2.13 Å.", "At a charge of 0 a carrier has a wide orbital, which in so small a cell gains up to 0.15 eV too much by exchange with itself, so it may be bound that much less. At a charge of 0 the structure wasn't relaxed in the hybrid, and may spread the electron too far in so polar a crystal, so its level may be deeper.", "At a charge of −1 the extra electrons spread widely from each of the search's usual starting structures that settled in PBEsol, whose conduction band lies too low. So four distorted starting structures were relaxed again at a k-point where that band lies 0.21 eV higher. None gave a settled structure with those electrons localised in the gap. A DX centre isn't ruled out.", "HSE06 often makes so wide a gap too narrow, by a few tenths of an eV or, in the widest, by over 2 eV, so levels may lie further from one edge or both than is given, and one just inside the true gap may be missed."]}, "run_times": {"this_property": ["Our DFT code, r²SCAN single point (4 atoms, 240 k-points): 5 s on 4 vCPUs (AMD EPYC).", "Our DFT code, HSE06 single point with band energies, 2 runs (4 atoms, 240 k-points): 15 s (bands at 1 k-point) and 16 s (bands at 2 k-points) on 16 vCPUs (AMD EPYC).", "Our DFT code, r²SCAN single point with band energies (4 atoms, 450 k-points, bands at 4 k-points): 5 s on 4 vCPUs (AMD EPYC).", "Our DFT code, r²SCAN DFPT Γ-point phonons, permittivity and Born charges with their ground state (4 atoms, 240 k-points, further k-points of its own for the field's response): 20 s on 4 vCPUs (AMD EPYC).", "pydefect, finite-size charge corrections, 16 runs: 2 to 3 s each on 4 vCPUs, summing to 37 s.", "Its runs, timed or not, include those on the perfect crystal, and the semilocal search for the defect's structures."]}}